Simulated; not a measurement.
{"formula": "BaSr2LaPt", "space_group": "P4/mmm", "property": "electric field gradients and quadrupole couplings", "method": {"name": "r²SCAN", "program": "dft", "known_error": "These runs use's own PAW data, which differ from the ground state's."}, "notes": ["The gradients are for atoms at rest. Vzz is the tensor's principal value of largest size. A coupling is the size of eQVzz/h, for the isotope's tabulated quadrupole moment Q (Stone, IAEA, INDC(NDS)-0833, 2021).", "Spin–orbit coupling is left out, which can move the gradients at and beside Pt. In our tests it moved some heavy elements' by next to nothing, and Bi's in Bi₂Se₃ by over half.", "We haven't compared a gradient at Pt with measurement, so the known error doesn't cover it."], "caution": "Some of these results are doubtful; see the notes after them.", "values": {"sites": {"Ba": {"Vzz_1e21_V_per_m2": 1.22, "asymmetry": 0.0, "isotope": "137Ba", "quadrupole_coupling_size_MHz": 6.97, "highest_NQR_line_MHz": 3.48}, "Sr": {"Vzz_1e21_V_per_m2": -10.1, "asymmetry": 0.13, "isotope": "87Sr", "quadrupole_coupling_size_MHz": 74.1, "highest_NQR_line_MHz": 12.3}, "La": {"Vzz_1e21_V_per_m2": -10.4, "asymmetry": 0.0, "isotope": "139La", "quadrupole_coupling_size_MHz": 51.9, "highest_NQR_line_MHz": 11.1}, "Pt": {"Vzz_1e21_V_per_m2": 35.8, "asymmetry": 0.0, "Vzz_axis": "along c (towards a neighbouring La)"}}}, "structure": {"cell": {"a": 6.216, "c": 5.665}, "sites": [["Ba", "1a", 0, 0, 0], ["Sr", "2e", 0, 0.5, 0.5], ["La", "1c", 0.5, 0.5, 0], ["Pt", "1d", 0.5, 0.5, 0.5]], "relaxed_in": "r²SCAN", "starting_structure": "a calculated one from the Alexandria database"}, "ground_state": {"method": "r²SCAN", "program": "dft", "energy_above_hull_meV_per_atom": null, "magnetic_order": null}, "notes_on_the_results": {"notes": ["By Löwdin's projections in the DFT code, Pt's d orbitals hold 9.04 electrons, and dxy + dx²−y² − (dxz + dyz)/2 − dz² is +0.17, with z along the axis of Vzz. These counts move charge from anions to cations, so they compare only between sites with like neighbours, and to about 0.03 electron. A positive imbalance makes Vzz more positive, but uneven p orbitals, which aren't counted, often outweigh it.", "The gradient at Pt is what is left of large parts that cancel.", "At Ba, Sr and La, a coarser mesh of k-points may change the gradient by up to a quarter, or by 0.04 × 10²¹ V/m² where it is small.", "The remaining notes are on the crystal's structure and ground state.", "We don't give the energy above the hull, which is in doubt."]}, "run_times": {"this_property": ["r²SCAN single point with electric field gradients (5 atoms, 1,800 k-points): 59 s on 4 vCPUs (Intel Xeon).", "r²SCAN single point with electric field gradients on a coarser k-mesh as a check (5 atoms, 800 k-points): 22 s on 4 vCPUs (Intel Xeon).", "r²SCAN single point (5 atoms, 384 k-points): 13 s on 4 vCPUs (AMD EPYC).", "Together these used 6.3 vCPU-minutes."]}}